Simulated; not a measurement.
{"formula": "NaTbGeO4", "space_group": "Pnma", "property": "dielectric response", "method": {"name": "r²SCAN perturbation theory, at 0 K", "program": "our DFT code", "known_error": "In our tests against measurements, in r²SCAN, electronic permittivities of main-group and closed-shell compounds were typically 4% too high (65 crystals), and static ones under 20 were 4% off (85, mostly measured at room temperature); in oxides with 4f in the core, three electronic ones were within 7% and four static ones under 30 were 1 to 22% off."}, "notes": ["The indices and the reflectance, at normal incidence, hold well below the gap and above the vibrations, and the polarisability is by Clausius and Mossotti's relation. A single permittivity is a mean over directions, and the single index and the reflectance follow from the mean electronic permittivity. The principal indices are listed lowest first, and the birefringence is their spread.", "Tensors have x along a and y in the plane of a and b, and a Born tensor is that of the atom at its site's listed position, with a row for each direction of the field. An element's sites are numbered in the structure's order.", "The listed frequencies are harmonic, at Γ and transverse, with each degenerate set given once. Stability away from Γ wasn't calculated.", "The remaining notes are on the crystal's structure and ground state.", "Tb is calculated as trivalent, with its 4f electrons held in the core, so their moment and levels are left out. Its PAW file is pslibrary's, regenerated with an added f projector that was set by agreement with VASP.", "Tb's filled 4f level can really lie above the anions' bands, and narrow the gap greatly.", "The gap in r²SCAN is usually too narrow, unless a real 4f level lies inside it."], "structure": {"cell": {"a": 11.459, "b": 6.47, "c": 5.274}, "sites": [["Na", "4a", 0, 0, 0], ["Tb", "4c", 0.2223, 0.25, 0.4973], ["Ge", "4c", 0.4038, 0.25, 0.0574], ["O", "4c", 0.0453, 0.25, 0.3212], ["O", "4c", 0.3908, 0.25, 0.7309], ["O", "8d", 0.1723, 0.543, 0.7093]], "relaxed_in": "r²SCAN", "starting_structure": "a calculated one from the Materials Project"}, "values": {"static_permittivity": 8.45, "electronic_permittivity": 3.09, "ionic_permittivity": 5.36, "refractive_index": 1.76, "principal_refractive_indices": [1.738, 1.752, 1.786], "birefringence": 0.048, "reflectance_below_the_gap": 0.076, "electronic_polarisability_Å3_per_formula_unit": 9.59, "static_permittivity_tensor": [[8.78, 0, 0], [0, 9.43, 0], [0, 0, 7.14]], "electronic_permittivity_tensor": [[3.19, 0, 0], [0, 3.07, 0], [0, 0, 3.02]], "born_charges_e": [{"site": "Na", "mean": 1.07, "tensor": [[1.03, -0.16, 0], [-0.11, 0.98, 0.06], [0.01, 0.03, 1.18]]}, {"site": "Tb", "mean": 3.8, "tensor": [[4.07, 0, 0.13], [0, 3.97, 0], [0.09, 0, 3.36]]}, {"site": "Ge", "mean": 3.07, "tensor": [[3.31, 0, 0.17], [0, 2.96, 0], [-0.15, 0, 2.95]]}, {"site": "O1", "mean": -1.96, "tensor": [[-3.1, 0, -0.07], [0, -1.37, 0], [-0.16, 0, -1.4]]}, {"site": "O2", "mean": -1.88, "tensor": [[-1.89, 0, -0.52], [0, -1.32, 0], [-0.59, 0, -2.42]]}, {"site": "O3", "mean": -2.05, "tensor": [[-1.71, 0.28, -0.33], [0.35, -2.6, -0.37], [-0.39, -0.3, -1.84]]}], "infrared_active_frequencies_cm-1": [112, 115, 123, 136, 150, 155, 167, 170, 192, 196, 202, 228, 229, 242, 246, 267, 276, 287, 290, 302, 317, 365, 380, 391, 419, 419, 456, 512, 647, 731, 731, 767, 774, 788, 840], "permittivity_that_each_adds": [0.21, 0.0, 0.0, 0.06, 0.58, 0.18, 0.29, 0.02, 0.02, 0.0, 0.0, 0.36, 0.27, 0.1, 0.24, 0.17, 0.11, 0.11, 0.07, 0.31, 0.34, 0.36, 0.44, 0.14, 0.0, 0.01, 0.32, 0.1, 0.23, 0.03, 0.12, 0.06, 0.08, 0.01, 0.01], "other_optical_frequencies_cm-1": [61, 69, 86, 107, 107, 110, 129, 134, 134, 156, 160, 171, 174, 177, 183, 194, 204, 210, 225, 247, 252, 277, 285, 285, 306, 319, 359, 362, 374, 375, 406, 409, 413, 426, 443, 460, 541, 645, 646, 648, 705, 708, 760, 779, 786, 800], "highest_polar_longitudinal_frequency_cm-1": 854}, "ground_state": {"method": "r²SCAN", "program": "our DFT code", "energy_above_hull_meV_per_atom": 0, "magnetic_order_without_4f_moments": "none"}, "notes_on_the_results": {"notes": ["Of the 5.36 that the ions add to the mean permittivity, 0.58 comes from the vibration at 150 cm⁻¹ (kinetic energy 33% Na, 26% Tb, 22% Ge and 19% O) and 0.44 from that at 380 cm⁻¹ (96% O). The lowest vibration that adds 0.1 or more is at 112 cm⁻¹ (72% Na, 17% Tb and 10% O), and adds 0.21. The polar vibrations' mean frequency, weighted by what each adds and taken over inverse squares, is 226 cm⁻¹.", "The lowest optical vibration's kinetic energy is 75% Tb, 15% Ge and 10% O, and the highest one's 83% O and 16% Ge.", "The structure's symmetry forbids piezoelectricity."]}, "run_times": {"this_property": ["Our DFT code, r²SCAN DFPT Γ-point phonons, permittivity and Born charges with their ground state (28 atoms, 24 k-points, 96-point k-mesh for the field's response in a reduced basis): 10 min on 16 vCPUs (AMD EPYC)."]}}